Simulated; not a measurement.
{"formula": "Ba4LaTa3O12", "space_group": "Im-3m", "property": "Bader charges", "method": {"name": "r²SCAN, with Bader's analysis of the density", "program": "our DFT code", "known_error": "In our tests on over 100 crystals, our DFT code's and VASP's mean charges of an element differed by 0.01 e in the median, and by about 0.3 e at most, in perchlorates, where our DFT code's match a calculation with all the electrons."}, "notes": ["A Bader charge is not an oxidation state: in a salt it's usually smaller, and in an alloy it also counts how the atoms share the space.", "Our own script averages the atoms' charges, and gives any maximum of the density on a bond between two like atoms of a non-metal or metalloid to those atoms.", "Electrons between the atoms, as in an electride, count as an atom's unless the density has a maximum there.", "The values leave out spin–orbit coupling."], "values": {"mean_charges_e": {"Ba": 1.57, "La": 1.99, "Ta": 2.75, "O": -1.38}, "mean_basin_volumes_Å3": {"Ba": 22.9, "La": 16.4, "Ta": 9.9, "O": 13.6}}, "structure": {"cell": {"a": 8.447}, "sites": [["Ba", "8c", 0.25, 0.25, 0.25], ["La", "2a", 0, 0, 0], ["Ta", "6b", 0, 0.5, 0.5], ["O", "12d", 0.25, 0, 0.5], ["O", "12e", 0.2712, 0, 0]], "relaxed_in": "r²SCAN", "starting_structure": "a calculated one from the Alexandria database"}, "ground_state": {"method": "r²SCAN", "program": "our DFT code", "energy_above_hull_meV_per_atom": 100, "magnetic_order": "none"}, "notes_on_the_results": {"notes": ["The remaining notes are on the crystal's structure and ground state.", "The ground state's Fermi level lies about 0.6 eV above a gap of about 3.4 eV, with 2 electrons between them for every 20 atoms."]}, "run_times": {"this_property": ["Our DFT code, r²SCAN single point with Bader charges (20 atoms, 7×7×7 k-mesh): 30 s on 4 vCPUs (Intel Xeon)."]}}